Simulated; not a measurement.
{"material": "amorphous Hf₇₄Al₁₇Si₉ oxide", "nominal_atomic_percent": {"Al": 5.83, "Hf": 25.39, "O": 65.69, "Si": 3.09}, "how_its_cells_were_made": "The learned potential PET-MAD-S 1.6 cooled 6 melts of about 101 atoms (starting temperature 3900 to 4400 K) at 86 to 97 K/ps, with its pressure corrected to DFT's, to 45% of their starting temperature, and then to 300 K in a few ps. VASP, in r²SCAN+rVV10 without spin, then relaxed each glass's atoms and volume at 0 K. Springs kept the hot anions from pairing. So fast a quench leaves more disorder than a real glass has, and the composition may really crystallise or unmix.", "cell": "Number 4 of 6. One cell's values scatter about the glass's.", "atoms_in_the_cell": {"Al": 6, "Hf": 26, "O": 67, "Si": 3}, "structure": {"method": "A learned potential's quench, last relaxed in r²SCAN+rVV10 by our DFT code.", "cubic_cell_side_angstrom": 10.617, "positions_angstrom": {"Al": [[3.67, 2.34, 9.59], [7.05, 4.24, 10.31], [6.5, 8.25, 0.8], [9.87, 4.11, 9.09], [3.76, 2.09, 6.22], [6.56, 1.87, 5.55]], "Hf": [[9.65, 1.79, 7.12], [9.76, 5.49, 1.24], [1.84, 8.28, 1.25], [9.33, 4.86, 6.13], [2.01, 4.18, 7.22], [1.13, 7.11, 5.32], [6.87, 6.78, 8.39], [1.08, 6.81, 8.75], [7.26, 10.29, 3.48], [1.38, 10.03, 7.0], [9.48, 8.72, 2.08], [4.96, 3.34, 1.88], [9.08, 9.22, 9.31], [2.07, 4.23, 0.66], [4.13, 10.53, 1.63], [4.25, 6.77, 3.31], [7.82, 7.66, 5.41], [4.2, 9.69, 9.07], [4.18, 6.22, 10.22], [9.15, 2.43, 3.26], [0.81, 0.23, 3.98], [0.93, 0.63, 10.07], [7.07, 5.64, 2.83], [3.81, 10.05, 4.83], [4.27, 7.23, 6.71], [1.73, 4.02, 3.86]], "O": [[2.82, 0.33, 3.3], [9.17, 2.92, 5.35], [5.56, 6.84, 1.45], [0.16, 5.18, 7.86], [8.64, 4.93, 10.14], [8.84, 4.53, 2.9], [0.68, 4.45, 2.13], [5.8, 10.17, 8.01], [7.57, 1.12, 6.83], [5.28, 9.96, 3.31], [2.27, 6.15, 3.89], [6.03, 5.52, 9.77], [3.44, 9.12, 7.1], [10.43, 0.02, 8.38], [3.42, 8.44, 2.35], [8.83, 3.65, 7.69], [2.24, 10.25, 0.72], [0.58, 2.29, 3.66], [8.28, 9.18, 7.41], [0.43, 4.88, 10.3], [8.68, 8.79, 3.94], [2.68, 5.2, 9.15], [8.72, 2.14, 1.29], [2.39, 6.31, 6.84], [7.1, 2.61, 9.8], [9.77, 6.78, 5.11], [0.7, 9.24, 2.74], [0.19, 7.13, 1.64], [0.77, 2.67, 7.5], [10.53, 0.41, 5.84], [3.56, 2.75, 7.88], [5.67, 3.31, 5.81], [4.33, 0.85, 10.14], [10.3, 9.78, 0.36], [8.12, 0.25, 9.91], [2.99, 3.41, 2.39], [4.04, 8.07, 4.88], [5.19, 4.87, 3.18], [2.89, 3.44, 5.48], [2.5, 7.82, 9.93], [5.64, 5.4, 7.37], [4.19, 3.75, 0.04], [7.29, 1.68, 3.96], [6.88, 9.74, 5.43], [7.52, 9.43, 1.66], [0.69, 4.79, 5.48], [5.01, 0.98, 5.62], [10.14, 7.52, 9.64], [2.29, 0.0, 8.75], [1.64, 9.13, 5.07], [8.29, 6.9, 1.71], [1.99, 2.38, 10.31], [4.78, 7.55, 8.79], [5.3, 1.48, 1.99], [4.6, 5.78, 5.25], [9.45, 0.39, 3.14], [7.32, 5.26, 5.13], [8.37, 6.4, 7.19], [7.41, 8.07, 9.88], [0.69, 8.11, 7.23], [2.96, 6.02, 1.22], [2.55, 0.77, 5.91], [6.73, 4.2, 1.39], [6.47, 7.29, 3.88], [5.03, 9.17, 0.31], [6.23, 7.76, 6.71], [9.8, 2.25, 9.59]], "Si": [[7.04, 10.16, 7.01], [8.35, 1.76, 10.37], [5.83, 4.91, 5.84]]}}, "density": {"method": "The volume that VASP's r²SCAN+rVV10 gave after the learned potential's quench.", "known_error": "It was 4% from the measured density (root mean square) in 45 oxide glasses and dense films.", "g_per_cm3": 8.27}, "thermal_conductivity": {"method": "Calculated by the harmonic theory of Allen and Feldman, in r²SCAN+rVV10 without spin, by our plane-wave PAW DFT code. That relaxed the cell's atoms again at its volume, to 0.003 eV/Å, and found its force constants by perturbation theory, at 500 eV and Γ. They were interpolated to 4×4×4 wavevectors, with the long-ranged forces of the Born charges. A mode's diffusivity sums its couplings to the others by the heat flux, and we gave that sum's delta function a Gaussian's standard deviation of 1.2 meV, which is four spacings of the lower half of the modes. The modes have Bose–Einstein statistics, and the structure is frozen at every temperature. Anharmonicity, the long free paths of sound waves, any electrons' heat and a film's interfaces are left out.", "known_error": "It usually reads low, and it failed its check on films. For about 55 bulk oxide glasses at room temperature, it gave a median 0.8 of the measured value, and 0.65 to 1.1 for eight in ten. About a quarter of those were measured as diffusivities, which we multiplied by our own heat capacities. For 19 oxide and nitride films the median was 0.8 too, but that range was 0.5 to 1.6, and it predicted the changes between one laboratory's films no better than assuming none. In–Zn and In–Ga–Zn oxides read 0.45 to 0.75, and no oxide of Hf or Zr could be checked. Other temperatures are nearly unchecked, and the cold values can be much lower still, as Si₃N₄'s was at 100 K.", "cautions": ["Some of these results are doubtful; see the notes after them."], "at_300_k_w_per_m_k": 0.858, "along_x_y_and_z_at_300_k_w_per_m_k": [0.838, 0.866, 0.871], "by_temperature_w_per_m_k": {"100 K": 0.4, "150 K": 0.565, "200 K": 0.693, "250 K": 0.789, "300 K": 0.858, "400 K": 0.946, "500 K": 0.996, "600 K": 1.03}, "notes_on_the_results": {"cautions": ["In this cell, the Bragg reflections are near or over our limit for a glass, so there may be some crystalline order."]}}, "dielectric_response": {"method": "Perturbation theory in r²SCAN+rVV10 by our DFT code, on a shifted 2×2×2 mesh, with the ions' part from the harmonic modes at Γ. One soft mode can dominate that part in a cell.", "known_error": "These weren't themselves checked against measurements. In 356 oxide cells both constants were a median 2% above those of a method in VASP, whose static constant erred by about 25% against measured oxides. That one was 1.6 to 1.8 times too high for five of nine films with much La or Zr, and only 0.4 to 0.6 of the four highest measured constants, those of Nb₂O₅, SrTa₂O₆, LaLuO₃ and a bismuth borate.", "electronic_dielectric_constant": 4.07, "static_dielectric_constant": 17.1, "mean_born_charges_e": {"Al": 3.04, "Hf": 4.91, "O": -2.34, "Si": 3.64}}, "run_times": ["r²SCAN+rVV10 relaxation, perturbation theory with a field and Allen–Feldman sums in our DFT code (102 atoms): 764 s on 16 vCPUs (AMD EPYC)."]}